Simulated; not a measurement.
{"formula": "Pb4SnSe5", "space_group": "R-3m", "property": "effective masses", "method": {"name": "r²SCAN+rVV10 without spin–orbit coupling or phonons, as the bare bands' conductivity masses, averaged over each edge's carriers at 300 K", "program": "The DFT code and BoltzTraP2 26.3.1", "known_error": "In our tests on two lead chalcogenides, of whose gaps spin–orbit coupling takes much, masses without it were about four times the measured ones or more."}, "notes": ["A carrier's mass is the harmonic mean over directions.", "The distance to the next band is the least at one k-point, among the states within 0.1 eV of the edge.", "Coordinates of k are in the reciprocal axes of the conventional cell.", "The remaining notes are on the crystal's structure and ground state.", "The ground state's two gaps alone don't show whether spin–orbit coupling has inverted the bands.", "Without spin–orbit coupling, the gap in r²SCAN+rVV10 of a compound of Pb, Bi or Po can be far wider than the real one, as it is in PbTe and Bi₂Te₃.", "With spin–orbit coupling a gap in r²SCAN+rVV10 is usually too narrow, unless the bands are inverted, so it needn't be nearer the real one than the gap without."], "caution": "Some of these results are doubtful; see the notes after them.", "values": {"electron_mass_mₑ": 0.15, "electron_masses_by_direction_mₑ": {"in the ab plane": 0.15, "along c": 0.16}, "electron_density_of_states_mass_mₑ": 0.34, "effective_density_of_conduction_states_at_300_K_per_cm3": 4.9e+18, "conduction_bottom_at": "zone-boundary point k = (0, 0, 1.5)", "distance_to_the_next_conduction_band_eV": 0.97, "hole_mass_mₑ": 0.13, "hole_masses_by_direction_mₑ": {"in the ab plane": 0.13, "along c": 0.12}, "hole_density_of_states_mass_mₑ": 0.26, "effective_density_of_valence_states_at_300_K_per_cm3": 3.4e+18, "valence_top_at": "zone-boundary point k = (0.5, 0, 0.5)", "distance_to_the_next_valence_band_eV": 0.69}, "structure": {"cell": {"a": 4.319, "c": 52.948}, "sites": [["Pb", "6c", 0, 0, 0.2004], ["Pb", "6c", 0, 0, 0.399], ["Sn", "3a", 0, 0, 0], ["Se", "3b", 0, 0, 0.5], ["Se", "6c", 0, 0, 0.0993], ["Se", "6c", 0, 0, 0.3016]], "relaxed_in": "r²SCAN+rVV10", "starting_structure": "a calculated one from the Materials Project"}, "ground_state": {"method": "r²SCAN+rVV10", "program": "dft", "energy_above_hull_meV_per_atom": 10, "magnetic_order": "none"}, "notes_on_the_results": {"notes": ["Spin–orbit coupling, which is left out, takes much of HSE06's gap, so the real masses may be far from these, and even several times lighter.", "The conduction band comes within 0.02 eV of its bottom at the zone-boundary point k = (0.5, 0, 0.5) too.", "With spin–orbit coupling HSE06 leaves little or no gap, so the real crystal may be a semimetal without these band edges."]}, "run_times": {"this_property": ["r²SCAN+rVV10 single point with band energies (10 atoms, 100 k-points, bands at 28 k-points): 20 s on 4 vCPUs (Intel Xeon).", "r²SCAN+rVV10 single point with band energies, 5 runs (10 atoms, 100 k-points): from 12 s (bands at 127 k-points) to 33 s (bands at 320 k-points) on 16 vCPUs (Intel Xeon), summing to 2.0 min.", "BoltzTraP2, band interpolation and Boltzmann transport (10 atoms, 2 bands, 636 irreducible k-points): 16 s on 4 vCPUs (AMD EPYC).", "Together these used 35 vCPU-minutes."]}}